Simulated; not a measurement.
{"material": "amorphous Al₇₄Lu₂₆ oxide", "family": "amorphous high-κ oxides", "design": {"base": "Al", "second": "Lu", "second_percent": 26, "third": null, "third_percent": 0, "fourth": null, "fourth_percent": 0, "nitrogen": 0}, "nominal_atomic_percent": {"Al": 29.6, "Lu": 10.4, "O": 60.0}, "method": "One cell of this glass, which learned potentials quenched from the melt and DFT then relaxed. One cell's values scatter about the glass's. Springs kept the hot anions from pairing. So fast a quench leaves more disorder than a real glass has, and the composition may really crystallise or unmix. VASP then calculated the cells in r²SCAN+rVV10 at one k-point, without spin. A cell counts as relaxed if no force is over 0.15 eV/Å. A learned potential proposes how the ions follow a strain or a field, and directions in which it slides are pinned. That can leave one cell's modulus a fifth too high. The moduli are Voigt's averages, an upper bound. Neighbours are counted within 1.32 times the cation's usual distance to its three nearest anions, and their means are over the cations. The mean bond length averages each kind of bond's median. The formation energy is from the elements' crystals and molecules, whose runs had their own cutoff and k-meshes, with no correction. The electrons' responses are plain r²SCAN's. The spectrum is of independent electrons on a finer mesh, with the empty bands raised by HSE06's shift. Tauc's line is fitted where α is 30,000 to 200,000 per cm, and no gap is given where it ends well below the cells' lowest transitions. The index is at 633 nm, from ε∞ in a finite field, with that spectrum's dispersion.", "check_against_measurements": {"summary": "Against measurements on dense films and bulk glasses of oxides and oxynitrides, this method's mean error, and its root-mean-square error in a change, were: density 1% low and 5% (45 cases); Young's modulus 18% low and 21% (29 cases); index 1% high and 3% (34 cases); dielectric constant κ 3% low and 37% (76 cases); Tauc gap 13% low and 23% (31 cases, and 1 with no value). Over amorphous materials of all sorts, they were 1% high and 2% for 50 bond lengths, and 1% high and 13% for 53 coordination numbers. No formation energy or thermal conductivity was compared.", "properties": {"density": {"bar": "met", "least_change_taken_as_resolved": "12%"}, "Young's modulus": {"bar": "missed, with an error in a change of 21% (23% among films), against a bar of 11% and 64% for predicting no change", "least_change_taken_as_resolved": "26%"}, "refractive index": {"bar": "missed, with an error in a change of 4.1% among films, against a bar of 3.5% and 19% for predicting no change", "least_change_taken_as_resolved": "7%"}, "dielectric constant κ": {"bar": "missed, with an error in a change of 37% (45% among films), against a bar of 15% and 90% for predicting no change", "least_change_taken_as_resolved": "57%"}, "Tauc gap": {"bar": "missed, with an error in a change of 23%, against a bar of 9% and 39% for predicting no change", "least_change_taken_as_resolved": "26%"}, "mean bond length": {"bar": "missed, with an error in a change of 2.7% among films, against a bar of 2% and 22% for predicting no change", "least_change_taken_as_resolved": "4%"}, "mean coordination number": {"bar": "missed, with an error in a change of 13% (15% among films), against a bar of 10% and 69% for predicting no change", "least_change_taken_as_resolved": "17%"}}}, "atoms_in_the_cell": {"Al": 30, "Lu": 10, "O": 60}, "density_g_per_cm3": 5.105, "youngs_modulus_gpa": 145.331, "mean_coordination": 5.175, "mean_bond_length_angstrom": 1.958, "formation_energy_ev_per_atom": -3.357, "bulk_modulus_gpa": 91.952, "shear_modulus_gpa": 58.763, "failures": [], "structure_from_the_learned_potential": {"cubic_cell_side_angstrom": 10.508, "positions_angstrom": {"Al": [[1.348, 5.725, 8.515], [1.17, 5.45, 0.589], [2.237, 1.96, 5.551], [6.199, 9.712, 2.217], [5.774, 2.203, 0.992], [5.557, 6.642, 0.546], [1.322, 0.621, 0.782], [0.816, 8.585, 10.048], [1.172, 6.741, 5.815], [0.32, 1.672, 3.082], [4.539, 9.566, 6.844], [8.133, 2.852, 6.856], [5.754, 6.649, 7.639], [4.909, 7.736, 4.327], [9.917, 0.986, 6.098], [0.946, 9.462, 4.387], [9.493, 9.342, 2.006], [8.942, 5.745, 7.257], [5.536, 4.386, 3.069], [7.616, 0.008, 7.53], [1.847, 0.302, 8.234], [6.806, 5.317, 5.31], [3.098, 8.452, 1.8], [6.27, 3.858, 8.509], [10.208, 8.646, 7.281], [2.858, 2.909, 2.862], [3.96, 10.381, 3.669], [2.687, 5.741, 2.982], [7.274, 7.043, 2.44], [10.33, 6.922, 2.756]], "Lu": [[5.331, 1.862, 5.673], [8.205, 7.524, 10.044], [5.208, 9.1, 9.689], [3.787, 4.059, 0.166], [10.216, 4.267, 4.835], [9.885, 3.216, 9.206], [7.711, 1.465, 3.531], [8.279, 0.51, 10.408], [8.567, 4.208, 1.666], [3.727, 4.86, 5.977]], "O": [[8.263, 4.32, 5.75], [1.393, 6.781, 1.918], [9.322, 7.393, 8.152], [7.975, 10.209, 2.296], [4.887, 5.273, 1.496], [9.191, 9.958, 6.761], [0.885, 9.303, 8.448], [3.436, 2.822, 6.465], [9.706, 9.114, 0.14], [5.781, 3.844, 4.883], [6.371, 8.237, 3.453], [4.398, 9.672, 2.076], [9.978, 2.659, 6.715], [9.744, 5.369, 3.117], [8.037, 4.257, 8.371], [5.152, 6.432, 5.496], [7.272, 6.356, 6.755], [7.333, 9.485, 9.02], [2.33, 9.578, 3.362], [10.023, 6.242, 5.842], [1.323, 0.856, 6.612], [1.373, 2.863, 4.266], [1.054, 6.883, 9.851], [9.43, 2.74, 3.224], [3.753, 4.351, 3.663], [5.661, 3.21, 10.027], [1.761, 1.779, 2.019], [7.279, 5.93, 0.968], [10.415, 4.941, 8.002], [2.25, 6.176, 7.09], [8.891, 7.575, 1.879], [2.063, 4.622, 9.663], [4.15, 2.536, 1.608], [6.187, 6.897, 9.383], [1.95, 9.438, 0.619], [10.113, 4.736, 0.328], [3.539, 10.373, 8.083], [5.039, 5.017, 7.878], [6.492, 8.295, 0.975], [4.843, 8.135, 7.725], [4.019, 7.626, 0.377], [6.189, 0.534, 0.641], [5.77, 0.543, 3.666], [4.248, 9.226, 5.122], [8.393, 1.401, 8.391], [6.866, 5.634, 3.512], [8.06, 1.442, 5.617], [1.778, 5.768, 4.521], [1.219, 1.26, 9.634], [10.367, 8.56, 3.393], [2.199, 4.446, 1.769], [6.381, 2.702, 7.243], [3.695, 7.221, 3.118], [8.644, 2.498, 0.362], [10.319, 0.432, 1.743], [6.638, 3.063, 2.334], [0.928, 8.496, 5.896], [3.417, 1.438, 4.298], [6.0, 0.029, 6.803], [0.036, 0.505, 4.455]]}}, "structure_relaxed_by_dft": {"cubic_cell_side_angstrom": 10.461, "positions_angstrom": {"Al": [[1.348, 5.693, 8.448], [1.13, 5.463, 0.578], [2.215, 1.935, 5.53], [6.172, 9.654, 2.222], [5.715, 2.169, 0.985], [5.507, 6.593, 0.537], [1.306, 0.629, 0.774], [0.843, 8.536, 9.993], [1.196, 6.742, 5.771], [0.293, 1.678, 3.064], [4.5, 9.514, 6.831], [8.112, 2.83, 6.875], [5.7, 6.615, 7.614], [4.88, 7.705, 4.334], [9.859, 0.964, 6.079], [0.956, 9.444, 4.367], [9.452, 9.284, 2.006], [8.899, 5.741, 7.184], [5.514, 4.368, 3.037], [7.583, 10.436, 7.508], [1.842, 0.293, 8.202], [6.775, 5.291, 5.294], [3.065, 8.41, 1.791], [6.257, 3.866, 8.498], [10.171, 8.576, 7.224], [2.844, 2.868, 2.865], [3.938, 10.339, 3.632], [2.689, 5.711, 2.946], [7.217, 7.029, 2.441], [10.282, 6.896, 2.767]], "Lu": [[5.31, 1.842, 5.668], [8.187, 7.412, 10.025], [5.165, 9.116, 9.679], [3.714, 4.004, 0.102], [10.2, 4.262, 4.859], [9.943, 3.238, 9.151], [7.673, 1.457, 3.52], [8.289, 0.506, 10.371], [8.529, 4.198, 1.659], [3.681, 4.822, 5.929]], "O": [[8.24, 4.325, 5.768], [1.4, 6.8, 1.915], [9.315, 7.33, 8.136], [7.936, 10.152, 2.276], [4.817, 5.227, 1.473], [9.138, 9.879, 6.717], [0.878, 9.255, 8.4], [3.408, 2.783, 6.461], [9.694, 9.034, 0.154], [5.778, 3.807, 4.849], [6.342, 8.218, 3.484], [4.382, 9.627, 2.048], [9.958, 2.633, 6.685], [9.747, 5.324, 3.097], [8.028, 4.254, 8.355], [5.115, 6.392, 5.488], [7.223, 6.343, 6.73], [7.313, 9.426, 9.001], [2.317, 9.542, 3.313], [9.965, 6.332, 5.766], [1.325, 0.815, 6.574], [1.376, 2.858, 4.25], [1.167, 6.85, 9.785], [9.375, 2.753, 3.238], [3.741, 4.311, 3.625], [5.642, 3.171, 9.983], [1.712, 1.81, 1.994], [7.209, 5.879, 0.995], [10.404, 4.921, 7.822], [2.265, 6.168, 7.051], [8.841, 7.529, 1.898], [1.896, 4.473, 9.587], [4.091, 2.486, 1.572], [6.17, 6.821, 9.343], [1.961, 9.419, 0.597], [9.959, 4.933, 0.257], [3.547, 10.335, 8.109], [4.982, 4.982, 7.867], [6.454, 8.227, 1.009], [4.801, 8.095, 7.718], [3.986, 7.593, 0.368], [6.166, 0.519, 0.621], [5.73, 0.538, 3.643], [4.204, 9.199, 5.106], [8.368, 1.391, 8.33], [6.826, 5.617, 3.506], [8.015, 1.44, 5.611], [1.802, 5.714, 4.515], [1.199, 1.267, 9.578], [10.322, 8.53, 3.399], [2.161, 4.453, 1.727], [6.355, 2.708, 7.235], [3.69, 7.187, 3.112], [8.731, 2.496, 0.359], [10.262, 0.421, 1.74], [6.59, 3.045, 2.296], [0.986, 8.492, 5.868], [3.393, 1.444, 4.256], [5.973, 0.007, 6.784], [0.03, 0.518, 4.432]]}}, "run_times": ["melt and quench on the learned potential PET-MAD-S 1.6 (with VASP's single points, to correct its pressure), 6 runs (100 atoms): 4,341 to 7,969 s each on 4 vCPUs (AMD EPYC, Intel Xeon).", "r²SCAN+rVV10 relaxation in VASP, 6 runs (100 atoms): 760 to 1,348 s each on 16 vCPUs (AMD EPYC, Intel Xeon).", "r²SCAN response to a field in VASP, 4 runs (100 atoms): 1,438 to 3,463 s each on 16 vCPUs (AMD EPYC, Intel Xeon).", "r²SCAN+rVV10 force constants in VASP, 4 runs (100 atoms): 467 to 1,064 s each on 16 vCPUs (AMD EPYC, Intel Xeon).", "r²SCAN+rVV10 elastic constants in VASP, 6 runs (100 atoms): 730 to 1,558 s each on 16 vCPUs (AMD EPYC, Intel Xeon).", "HSE06 levels in VASP, 4 runs (100 atoms): 122 to 455 s each on 16 vCPUs (AMD EPYC, Intel Xeon).", "r²SCAN optical spectrum in VASP, 4 runs (100 atoms): 502 to 1,339 s each on 16 vCPUs (AMD EPYC)."]}